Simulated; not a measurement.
{"formula": "PbO2", "space_group": "Pbcn", "property": "Seebeck coefficient against doping and temperature", "of": {"carriers": "electrons"}, "method": {"name": "Boltzmann equation at a constant relaxation time, on HSE06's bands with spin–orbit coupling", "program": "The DFT code and BoltzTraP2 26.3.1", "known_error": "In our tests on five undoped semimetals at 300 K, it had the wrong sign in two, and missed the measured coefficients by 8 to 79 μV/K, while it gave another, Fe₂VAl, a false gap of about 1 eV. In later tests with the DFT code on ScAs and WSi₂, whose bands overlap by over 1 eV, it had the right signs, and missed their small coefficients by up to 7 μV/K. In our tests on 16 doped crystals with gaps under 1 eV in r²SCAN, it missed 66 measured coefficients by 20 μV/K in the median, and nine in ten by under 70. Our tests had bands that were fitted to HSE06's levels at fewer k-points."}, "notes": ["The undoped values hang on the gap, and the coefficient above all on the assumption that electrons and holes have the same relaxation time.", "Each mass is that of one parabolic band with as many electrons and the same conductivity or Seebeck coefficient. Those are of the electrons alone, and count the undoped crystal's own among them.", "The values without an axis are for grains of all orientations side by side.", "While one sign of carrier conducts, the coefficient depends on how the relaxation time changes with energy, and not on its length. The second set of values has scattering in proportion to the density of states, which in doped crystals missed measurements by more, nearly always falling short, and sometimes had the wrong sign.", "Doping only moves the Fermi level in the static crystal's bands, which is crude at 10²¹ per cm³. Phonon drag and polarons are left out, and whether the crystal can be so doped or so heated isn't calculated."], "caution": "Some of these results are doubtful; see the notes after them.", "values": {"net_doping_per_cm3": [1e+18, 1e+19, 1e+20, 1e+21], "seebeck_coefficient_microvolt_per_K": {"300 K": [-209, -70, null, null], "600 K": [-162, -123, null, null], "900 K": [-125, -121, null, null]}, "seebeck_coefficient_with_scattering_by_density_of_states_microvolt_per_K": {"300 K": [-163, -39, null, null], "600 K": [-144, -79, null, null], "900 K": [-96, -82, null, null]}, "seebeck_coefficient_by_axis_microvolt_per_K": {"a": {"300 K": [-208, -69, null, null], "600 K": [-174, -123, null, null], "900 K": [-131, -123, null, null]}, "b": {"300 K": [-209, -72, null, null], "600 K": [-124, -122, null, null], "900 K": [-106, -112, null, null]}, "c": {"300 K": [-208, -70, null, null], "600 K": [-184, -124, null, null], "900 K": [-137, -127, null, null]}}, "conductivity_over_relaxation_time_1e18_per_ohm_m_s": {"300 K": [0.25, 2.2, null, null], "600 K": [0.88, 2.3, null, null], "900 K": [3.0, 3.7, null, null]}, "conductivity_over_relaxation_time_by_axis_1e18_per_ohm_m_s": {"a": {"300 K": [0.27, 2.3, null, null], "600 K": [0.9, 2.3, null, null], "900 K": [3.0, 3.7, null, null]}, "b": {"300 K": [0.23, 2.1, null, null], "600 K": [0.84, 2.1, null, null], "900 K": [2.9, 3.5, null, null]}, "c": {"300 K": [0.27, 2.4, null, null], "600 K": [0.9, 2.4, null, null], "900 K": [3.1, 3.8, null, null]}}, "undoped_seebeck_coefficient_microvolt_per_K": {"300 K": -297, "600 K": -160, "900 K": -125}, "undoped_seebeck_coefficient_with_scattering_by_density_of_states_microvolt_per_K": {"300 K": -349, "600 K": -153, "900 K": -98}, "undoped_seebeck_coefficient_by_axis_microvolt_per_K": {"a": {"300 K": -349, "600 K": -177, "900 K": -131}, "b": {"300 K": -159, "600 K": -111, "900 K": -105}, "c": {"300 K": -386, "600 K": -190, "900 K": -138}}, "undoped_conductivity_over_relaxation_time_1e18_per_ohm_m_s": {"300 K": 0.028, "600 K": 0.79, "900 K": 2.9}, "undoped_conductivity_over_relaxation_time_by_axis_1e18_per_ohm_m_s": {"a": {"300 K": 0.028, "600 K": 0.8, "900 K": 2.9}, "b": {"300 K": 0.028, "600 K": 0.77, "900 K": 2.8}, "c": {"300 K": 0.028, "600 K": 0.8, "900 K": 3.0}}, "undoped_carriers_of_each_sign_per_cm3": {"300 K": 1e+17, "600 K": 3.3e+18, "900 K": 1.4e+19}, "fermi_level_above_the_conduction_band_bottom_eV": {"300 K": [0.01, 0.15, null, null], "600 K": [0.04, 0.13, null, null], "900 K": [0.14, 0.18, null, null]}, "conductivity_mass_in_electron_masses": {"300 K": [0.11, 0.13, null, null], "600 K": [0.12, 0.13, null, null], "900 K": [0.14, 0.14, null, null]}, "seebeck_mass_in_electron_masses": {"300 K": [0.1, 0.11, null, null], "600 K": [0.11, 0.11, null, null], "900 K": [0.12, 0.12, null, null]}, "highest_power_factor_over_relaxation_time_1e10_W_per_m_K2_s": {"300 K": 1.3, "600 K": 3.5, "900 K": 6.0}, "doping_at_that_power_factor_per_cm3": {"300 K": 3e+18, "600 K": 1e+19, "900 K": 3e+19}, "seebeck_coefficient_at_that_power_factor_microvolt_per_K": {"300 K": -134, "600 K": -114, "900 K": -98}, "with_a_coefficient_of_at_least_100_microvolt_per_K": {"highest_power_factor_over_relaxation_time_1e10_W_per_m_K2_s": {"900 K": 6.0}, "doping_at_that_power_factor_per_cm3": {"900 K": 3e+19}, "seebeck_coefficient_at_that_power_factor_microvolt_per_K": {"900 K": -101}}, "gap_of_these_bands_eV": 0.23}, "structure": {"cell": {"a": 5.044, "b": 5.949, "c": 5.479}, "sites": [["Pb", "4c", 0, 0.179, 0.25], ["O", "8d", 0.2325, 0.0958, 0.5722]], "relaxed_in": "r²SCAN", "starting_structure": "a measured one from the Crystallography Open Database"}, "ground_state": {"method": "r²SCAN", "program": "dft", "energy_above_hull_meV_per_atom": 0, "magnetic_order": "none"}, "notes_on_the_results": {"notes": ["HSE06's levels were calculated at every k-point. A rough fit to them, from r²SCAN's bands, served only to choose the first of those k-points.", "The bands have a gap of 0.23 eV. HSE06 was made self-consistent on a thin k-mesh, which can widen a narrow gap by about 0.05 eV.", "Within 0.3 eV of their bottom, the conduction bands have minima at Γ (one valley).", "The sums count the calculated bands' states within 1.2 eV of the band edges, with BoltzTraP2's limit on the Fermi function's argument (fd._FD_XMAX) set to 60. For the second set, our script finds the mean squared velocity at each energy in bins of 0.005 meV, on up to eight randomly shifted k-meshes.", "BoltzTraP2 interpolated the bands from 178 k-points that symmetry leaves distinct, and misses further points near the edges by about 4 meV. As a check, the sums were repeated with those further points in the interpolation, and on a coarser mesh of the interpolated bands, each time with other random shifts. That changes the given tables of Seebeck coefficients and conductivities by 1% or less, with a coefficient's size taken as at least 86 μV/K and at most 500.", "If the real crystal has a gap, even HSE06 may leave it too narrow or closed, since the structure was relaxed without one, which can move the bonds that set it.", "The undoped crystal's own electrons and holes change the coefficient by 10 μV/K or more up to 10¹⁸ per cm³ at 600 K and up to 10¹⁹ at 900 K, and the second set's often at heavier doping and lower temperature too. Those values hang on the gap, and on giving electrons and holes the same relaxation time.", "A null Seebeck coefficient at one doping is where the Fermi level would lie over 0.5 eV beyond the gap, which wasn't calculated.", "The highest power factor is sought among the dopings of 10¹⁷ to 10²¹ per cm³ that give the coefficient the carriers' own sign, and leave the Fermi level within 0.5 eV of the gap. At 900 K its coefficient is under 100 μV/K in size, so the carriers' own conduction of heat would leave a poor thermoelectric.", "The remaining notes are on the crystal's structure and ground state.", "The ground state's bands, in r²SCAN, touch or overlap only slightly, and that functional can close a real gap."]}, "run_times": {"this_property": ["r²SCAN+SOC single point with band energies, 8 runs (12 atoms, 300 k-points): from 15 s (bands at 40 k-points) to 26 s (bands at 12 k-points) on 16 vCPUs (AMD EPYC), summing to 2.6 min.", "Gaussian-process model of a hybrid's correction to the bands, 5 runs: 2 to 3 s each on 4 vCPUs (AMD EPYC), summing to 11 s.", "HSE06+SOC single point with band energies, 7 runs (12 atoms, 36 k-points, light settings): from 75 s (bands at 12 k-points) to 13 min (bands at 108 k-points) on 16 vCPUs, summing to 34 min.", "BoltzTraP2, band interpolation and Boltzmann transport, 3 runs (12 atoms, 12 bands): from 23 s to 52 s (both of those: 178 irreducible k-points) on 4 vCPUs (AMD EPYC), summing to 1.7 min.", "BoltzTraP2, band interpolation and search for valleys (12 atoms, 12 bands, 178 irreducible k-points): 14 s on 4 vCPUs (AMD EPYC).", "Together these used 9.8 vCPU-hours."]}}